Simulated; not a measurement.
{"formula": "NaCa2VF8", "space_group": "Cmmm", "property": "refractive index and optical absorption", "method": {"name": "r²SCAN+U by independent particles, moved to HSE06's gap, without excitons, local fields, phonons or spin–orbit coupling", "program": "dft", "known_error": "We have no test on magnets, and in our tests on 54 other crystals with direct gaps over 1.2 eV, it missed the refractive index measured below the gap by 3% on average."}, "notes": ["In a magnet one shift for all transitions is crude, and those within an ion's own shell, which colour many such crystals, are missing.", "The onsets share the error of HSE06's gap. In our tests on 44 magnetic insulators of 3d metals, HSE06 missed the measured gap, mostly an edge of absorption, by 0.7 eV on average, and was usually too wide.", "The remaining notes are on the crystal's structure and ground state.", "In our tests on five chlorides and bromides, the gap in r²SCAN with a U was up to 1.5 eV too narrow. We have tested no fluoride, whose gap may be several eV too narrow.", "r²SCAN+U can choose the wrong magnetic order, or give one to a crystal that really has none."], "caution": "The crystal's structure or ground state is in some doubt; see the notes after the results.", "values": {"refractive_index_at_long_wavelengths": 1.43, "electronic_permittivity": 2.03, "refractive_index_at_589_nm": 1.43, "refractive_index_at_589_nm_by_polarisation": {"along a": 1.41, "along b": 1.43, "along c": 1.46}, "birefringence_at_long_wavelengths": 0.047, "birefringence_at_589_nm": 0.049, "abbe_number": 82, "onset_of_direct_absorption_at_1_per_μm_eV": 6.9, "onset_above_band_gap_eV": 3.27, "onset_of_direct_absorption_at_10_per_μm_eV": 7.8, "direct_absorption_at_589_nm_per_μm": 0, "efficiency_of_an_ideal_solar_cell_0.5_μm_thick_by_direct_absorption_percent": 0.0}, "structure": {"cell": {"a": 7.02, "b": 7.121, "c": 6.932}, "sites": [["Na", "2a", 0, 0, 0], ["Ca", "4l", 0, 0.5, 0.2503], ["V", "2d", 0, 0, 0.5], ["F", "4g", 0.3069, 0, 0], ["F", "4h", 0.2864, 0, 0.5], ["F", "8n", 0, 0.1841, 0.2964]], "relaxed_in": "r²SCAN+U (U = 1 eV on V)", "starting_structure": "a calculated one from the Alexandria database"}, "ground_state": {"method": "r²SCAN+U", "program": "dft", "energy_above_hull_meV_per_atom": 51, "magnetic_order": "ferromagnetic", "kind_of_order_is_decided_in_this_method": false}, "notes_on_the_results": {"notes": ["Every transition is moved up by 1.76 eV, which makes the least direct gap 3.63 eV, as in HSE06. That is also its band gap.", "The transition across r²SCAN+U's least direct gap, at Γ, is forbidden or nearly so: its Kane energy 2|p|²/m is under 0.01 eV. No transition at that point up to 3.0 eV higher has a mean Kane energy of 1 eV.", "Direct absorption that is under 1 per μm, but can still matter in a thick piece, begins at the least direct gap of 3.63 eV.", "Some polarisation reaches 1 per μm at 6.87 eV, and at 8.54 eV all of them do, a spread of 1.67 eV. By axis, it is first reached at 8.54 eV along a, 7.09 eV along b and 6.87 eV along c. In between, the strongest absorption falls back to 0.51 per μm, at 7.02 eV.", "Up to 11 eV, the mean ε₂, smoothed by 0.1 eV, has peaks of 0.50 at 7.9 eV, 0.61 at 9.2 eV and 2.0 at 10.5 eV.", "The remaining notes are on the crystal's structure and ground state.", "The magnetic order is undecided, since the lowest states are too close to rank with confidence."]}, "run_times": {"this_property": ["HSE06 single point with band energies (12 atoms, 45 k-points, bands at 6 k-points, spin-polarised): 15 s on 16 vCPUs (Intel Xeon).", "r²SCAN+U single point with independent-particle optics (12 atoms, 256 k-points, 103 bands, k·p interpolation between the k-points, spin-polarised): 33 s on 16 vCPUs (Intel Xeon).", "r²SCAN+U single point with independent-particle optics (12 atoms, 256 k-points, 1 k-point for the optics, 33 empty bands, spin-polarised): 23 s on 16 vCPUs (Intel Xeon).", "Together these used 19 vCPU-minutes."]}}